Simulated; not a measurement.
{"material": "amorphous Ge₃₄Ga₂₀Te₃₀Se₁₆", "nominal_atomic_percent": {"Ga": 20.0, "Ge": 34.0, "Se": 16.0, "Te": 30.0}, "how_its_cells_were_made": "A learned potential (a NEP) cooled 6 melts of about 100 atoms (starting temperature 1200 K) at 0.7 K/ps, under 0.3 GPa, and another, PET-MAD, annealed them. VASP, in r²SCAN+rVV10 without spin, then relaxed each glass's atoms and volume at 0 K. The melts were cooled under a load, which was chosen to bring six trial glasses near their measured densities. So fast a quench leaves more disorder than a real glass has, and the composition may really crystallise or unmix.", "cell": "Number 2 of 6. One cell's values scatter about the glass's.", "atoms_in_the_cell": {"Ga": 20, "Ge": 34, "Se": 16, "Te": 30}, "structure": {"method": "A learned potential's quench, last relaxed in r²SCAN+rVV10 by our DFT code.", "cubic_cell_side_angstrom": 14.18, "positions_angstrom": {"Ga": [[1.98, 1.58, 10.63], [11.35, 2.53, 11.19], [5.25, 2.07, 8.25], [12.81, 13.64, 10.84], [13.61, 2.21, 4.74], [6.46, 4.64, 11.03], [4.95, 12.39, 9.49], [11.18, 13.69, 7.34], [12.79, 9.86, 12.52], [13.51, 11.65, 1.67], [6.08, 10.96, 3.21], [8.46, 7.84, 3.55], [8.77, 4.07, 6.84], [9.52, 7.77, 11.8], [2.89, 5.48, 9.81], [10.82, 13.38, 13.95], [3.04, 11.04, 0.93], [12.36, 6.03, 4.89], [4.91, 7.45, 4.71], [11.95, 7.95, 1.43]], "Ge": [[9.84, 8.62, 9.48], [10.25, 4.66, 4.91], [2.2, 3.95, 2.12], [2.0, 0.23, 2.43], [11.87, 4.66, 13.95], [7.53, 13.91, 7.41], [3.32, 6.91, 1.0], [5.67, 6.12, 0.6], [5.37, 4.88, 4.81], [10.06, 1.68, 6.99], [5.47, 2.32, 13.9], [4.49, 9.0, 6.61], [13.68, 6.54, 8.3], [2.62, 4.65, 12.16], [6.48, 3.4, 6.51], [7.56, 9.64, 9.21], [5.85, 9.76, 12.65], [5.09, 0.98, 3.46], [11.0, 10.77, 9.02], [5.0, 4.56, 13.0], [8.73, 5.48, 11.18], [1.02, 2.75, 12.62], [6.36, 4.62, 2.54], [8.81, 10.62, 0.61], [13.52, 10.51, 9.34], [7.91, 11.72, 6.14], [13.81, 4.01, 8.57], [13.69, 13.58, 7.28], [5.99, 0.48, 12.27], [5.67, 8.64, 10.42], [11.5, 2.88, 8.71], [7.27, 12.56, 13.14], [2.36, 10.18, 3.18], [6.92, 9.54, 6.82]], "Se": [[12.34, 0.8, 12.76], [13.09, 6.25, 2.61], [8.68, 0.19, 14.02], [13.72, 9.45, 0.51], [4.95, 13.88, 7.5], [1.85, 6.99, 8.24], [8.06, 12.11, 3.77], [0.77, 0.42, 5.58], [14.13, 11.72, 11.42], [10.7, 13.19, 9.75], [6.26, 8.55, 2.74], [11.63, 13.03, 1.96], [11.39, 7.03, 13.41], [14.14, 0.76, 9.32], [7.32, 12.01, 9.86], [6.7, 2.28, 1.84]], "Te": [[2.87, 3.02, 8.56], [8.57, 7.59, 6.13], [0.06, 2.21, 2.17], [3.53, 3.0, 4.46], [10.99, 2.11, 4.45], [3.35, 9.01, 13.49], [10.32, 9.52, 2.69], [1.2, 5.99, 13.94], [5.27, 12.42, 1.14], [2.44, 7.54, 3.45], [7.84, 8.29, 13.79], [10.46, 11.09, 12.66], [10.11, 5.19, 8.88], [7.0, 2.04, 10.26], [0.04, 10.89, 4.02], [3.63, 10.13, 9.62], [12.79, 8.11, 6.41], [10.58, 11.25, 6.4], [3.64, 13.73, 11.41], [8.99, 5.37, 2.59], [1.21, 12.84, 0.29], [13.22, 4.42, 11.52], [7.29, 1.32, 5.07], [5.41, 6.24, 9.12], [1.03, 11.45, 7.62], [4.08, 11.16, 4.96], [13.84, 8.25, 10.62], [9.52, 3.61, 12.83], [3.04, 1.89, 0.49], [0.15, 4.46, 5.81]]}}, "density": {"method": "The volume that VASP's r²SCAN+rVV10 gave after the learned potential's quench.", "known_error": "It was about 4% under the measured density in 32 chalcogenide glasses and films.", "g_per_cm3": 5.22}, "thermal_conductivity": {"method": "Calculated by the harmonic theory of Allen and Feldman, in r²SCAN+rVV10 without spin, by our plane-wave PAW DFT code. That relaxed the cell's atoms again at its volume, to 0.003 eV/Å, and found its force constants by perturbation theory, at 420 eV and Γ. They were interpolated to 4×4×4 wavevectors, with the long-ranged forces of the Born charges. A mode's diffusivity sums its couplings to the others by the heat flux, and we gave that sum's delta function a Gaussian's standard deviation of 0.42 meV, which is four spacings of the lower half of the modes. The modes have Bose–Einstein statistics, and the structure is frozen at every temperature. Anharmonicity, the long free paths of sound waves, any electrons' heat and a film's interfaces are left out.", "known_error": "It usually reads low, and it failed its check on changes. For about 35 chalcogenide glasses and films at room temperature, it gave a median of about 0.75 of the measured value, and 0.6 to 1.15 for eight in ten. Most bulk selenides read about 0.7, as did Ge₂Sb₂Te₅, the best-measured film, while one laboratory's films and two Te-rich glasses mostly read high. It followed the changes among bulk Ge–Ga–Se glasses, but among like tellurides it did worse than assuming none. Other temperatures are unchecked, and many such glasses soften or crystallise below 600 K.", "at_300_k_w_per_m_k": 0.176, "along_x_y_and_z_at_300_k_w_per_m_k": [0.164, 0.186, 0.178], "by_temperature_w_per_m_k": {"100 K": 0.159, "150 K": 0.169, "200 K": 0.173, "250 K": 0.175, "300 K": 0.176, "400 K": 0.177, "500 K": 0.178, "600 K": 0.178}}, "dielectric_response": {"method": "Perturbation theory in r²SCAN+rVV10 by our DFT code, on one shifted k-point, with the ions' part from the harmonic modes at Γ. One soft mode can dominate that part in a cell.", "known_error": "These weren't checked against measurements, and defect levels in a quenched cell's gap can inflate them. In 99 chalcogenide cells the electronic constant was a median 6% above that of a method in VASP, and the static one 9%. In this cell, the program warned that the k-points may be too few for this response.", "electronic_dielectric_constant": 13.3, "static_dielectric_constant": 19.1, "mean_born_charges_e": {"Ga": 2.34, "Ge": 1.16, "Se": -2.24, "Te": -1.69}}, "run_times": ["r²SCAN+rVV10 relaxation, perturbation theory with a field and Allen–Feldman sums in our DFT code (100 atoms): 3,656 s on 16 vCPUs (AMD EPYC)."]}